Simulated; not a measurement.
{"subject": "A step of wet etching: the Si–C bond of Si(OH)F₂–CH₃, attacked in water by F⁻, with 3 further water molecules", "context": "The cluster is a free molecule that stands for one site of a low-k organosilicate, with no lattice to hold it. The etchant is met in ammonium fluoride and buffered HF. Clusters and etchants are crossed systematically, so this needn't be a workable etch, and one step's rate isn't a film's etch rate.", "cluster_smiles": "O[Si:1](F)(F)[CH3:2]", "etchant_smiles": "[F-:3]", "numbered_atoms": "1 is the centre, 2 leaves it, and 3 or an atom like it attacks. Protons on N, O, S and halogens are free to move, so the names are of the starting forms.", "total_charge": -1, "method": {"search": "A learned potential (OrbMol-v2), with a correction for the solvent that we fitted to DFT, searched at random for the complexes, intermediates and saddles, with protons passing directly or by way of the other molecules. It kept only paths on which the named etchant breaks the named bond, though a water may bind the centre too, and which leave the cluster's other bonds whole. So an attack by another of the molecules, on another bond or on a capping group may be faster. Most of that search ran on a quicker network that we taught to copy the potential, which then refined the lowest. All structures are closed shells, so no path by way of radicals, or of the solid's own electrons and holes, was searched.", "structures_and_vibrations": "B3LYP-D4 in PySCF, in a C-PCM continuum of water with SMD's radii (but at least 2 Å for metals), then converged the lowest candidates, followed each saddle downhill to both its ends by relaxations in short steps, and gave the vibrations, by differences of its forces. Its basis is def2-SVP on H to F, and def2-TZVP on heavier atoms without the main groups' f functions, with diffuse functions on N, chalcogens and halogens. Every structure, vibration and energy here is from DFT or beyond. ", "energies": "Final energies are single points by PySCF, in the def2-TZVPD basis with density fitting, in SMD's continuum of water at 25 °C, with SMD18's radii for Br and I and at least 2 Å for each metal. Elements past Kr have def2's scalar-relativistic core potentials, and there is no other relativity, no spin–orbit coupling and no counterpoise correction. The second continuum is C-PCM, with 1.2 times the van der Waals radii (1.32 Å for H, and at least 2.4 Å for metals) and no surface tensions. The values in a vacuum are on the same structures. There most ions with two or more negative charges don't bind their last electrons, which only the basis holds in. CCSD(T) is a composite estimate of its basis limit in a vacuum, with ωB97M-V's solvation energy added: Hartree–Fock in quadruple zeta, MP2's correlation extrapolated from triple and quadruple zeta (both by PySCF), and Psi4's DLPNO-CCSD(T) less its local MP2 in triple zeta, with its normal cut-offs, but for a tight one on pairs and looser ones on triples. The bases are jun-cc-pV(n+d)Z for H, B to F and Al to Cl, cc-pwCVnZ for the d block, and aug-cc-pwCVnZ less its highest diffuse shell for the heavier p block, with core potentials from Cu on. The d block's outer cores and the heavier p block's d shells are correlated, and other cores are frozen. On 14 small reactions of ours, the local approximation was 0.014 eV (0.6% of their mean size) from canonical CCSD(T) on average, and at most 0.04 eV (3%), and bound every complex a little too weakly.", "charges_and_bond_orders": "Charges, Wiberg's bond orders (both in intrinsic atomic orbitals) and frontier levels are ωB97M-V's in SMD. Atoms are numbered by their lines in that point's own structure, and angles are in degrees.", "free_energies": "A free energy adds to each method's energy the zero-point and thermal terms of a rigid rotor and harmonic oscillator, with Grimme's free-rotor entropy for soft modes, at 1 mol/L. Each state is the lowest arrangement that was found for it, with no symmetry number or entropy of conformers, so values are for one bond. Changes of conformer and of hydrogen bonds, the moves of protons away from an intermediate's centre or within the reactants' and products' complexes, and a metal's uptake of water are all taken to be fast.", "barriers_and_rates": "The barrier is the largest rise in free energy along the path, from the separate reactants, their complex, or any intermediate that is reached before that rise's top. B3LYP-D4, with estimated thermal terms, judges which minima off the path are so reached. But where such a minimum seemed deep enough to raise the barrier, and its way in lay within about 30 kJ/mol of that top, ωB97M-V at 25 °C settles it for all methods. Every method's barrier is along the path that is lowest by ωB97M-V, which needn't be its own lowest. Rates are Eyring's, with no tunnelling or recrossing. The continuum is that of pure water at 25 °C at every temperature, which is a rough stand-in for a hot or concentrated bath, and its own entropy is counted in the energy. Bringing molecules together costs a gas's entropy here, so a barrier from the separate reactants probably grows too fast with temperature, by roughly 15 kJ/mol in 100 K, and these rates give no reliable activation energy."}, "known_errors": "These calculations missed their check against measurements, in every method. On 31 measured rates of molecules in water, ωB97M-V's barriers are 13 kJ/mol (17%) off on average, which is over a hundredfold in rate. It orders 49 of 53 clearly different pairs of molecules' rates rightly, but its differences are about as far off as the measured ones are large. Against 19 etch rates of Si, Ge and their compounds, each taken as one site's barrier, it's 27 kJ/mol (30%) off, and orders only 16 of 21 clear pairs rightly, so it doesn't predict selectivities. Its 22 activation energies are 30 kJ/mol (51%) too low on average. No molecule tested an oxidation, fluoride's attack on Si, or any bond of Si or Ge but Si–O, and nothing tested HfO₂, ZrO₂, a low-k film or any III–V compound but AlN. In our own tests, three new searches in place of the one, with an earlier and less thorough way of following them up, moved 102 barriers by 4 kJ/mol (6%) on average, 13 of them by over 10, and by at most 26. Converging and vibrating the structures again in a triple-zeta basis on every atom moved 21 smaller cases' barriers by 1.2 kJ/mol (1.4%) on average, and by at most 4. The forces leave out the grid's response. Adding it, on a finer grid, moved 34 structures' free energies by 0.3 kJ/mol on average (0.4% of a typical barrier), and by at most 3.", "separate_reactants": {"about": "The zero of every level is the cluster alone at 1 mol/L, and the etchant together with its waters at 1 mol/L, each in the continuum.", "cluster": {"centre": "Si2", "centre's_charge": 1.98, "centre's_neighbours": [{"atoms": "Si2–C1", "group": "CH₃, which leaves", "length_ang": 1.822, "bond_order": 0.84, "charge": -0.96}, {"atoms": "Si2–O3", "group": "OH", "length_ang": 1.622, "bond_order": 0.8, "charge": -0.91, "hydrogen_bonds_accepted": 0, "angle_from_the_leaving_atom": 112}, {"atoms": "Si2–F4", "group": "F", "length_ang": 1.613, "bond_order": 0.63, "charge": -0.59, "hydrogen_bonds_accepted": 0, "angle_from_the_leaving_atom": 112}, {"atoms": "Si2–F5", "group": "F", "length_ang": 1.613, "bond_order": 0.63, "charge": -0.59, "hydrogen_bonds_accepted": 0, "angle_from_the_leaving_atom": 112}], "highest_filled_eV": -12.235, "lowest_empty_eV": 0.772}, "etchant_with_its_waters": {"molecules": "F⁻ + 3 H₂O", "highest_filled_eV": -11.043, "imaginary_modes_counted_as_real_per_cm": ["44i"]}}, "mechanism": "associative: the centre takes a new group, and the bond breaks afterwards", "lowest_path_found": [{"point": "the reactants' complex", "molecules": "SiCH₄OF₂ + F⁻ + 3 H₂O", "free_energy_at_25_C_kJ_per_mol": {"ωB97M-V": 21.3, "PBE0-D3(BJ)": 18.3, "r²SCAN-D4": 13.4, "LC-ωPBE-D3(BJ)": 25.6, "CCSD(T)": 23.5, "ωB97M-V in C-PCM": 17.8}, "energy_without_thermal_terms_by_ωB97M-V_kJ_per_mol": -46.3, "centre": "Si2", "centre's_charge": 1.94, "centre's_neighbours": [{"atoms": "Si2–C5", "group": "CH₃, which leaves", "length_ang": 1.828, "bond_order": 0.83, "charge": -0.95}, {"atoms": "Si2–O1", "group": "OH", "length_ang": 1.598, "bond_order": 0.88, "charge": -0.96, "hydrogen_bonds_accepted": 0, "angle_from_the_leaving_atom": 114}, {"atoms": "Si2–F3", "group": "F", "length_ang": 1.627, "bond_order": 0.6, "charge": -0.58, "hydrogen_bonds_accepted": 1, "angle_from_the_leaving_atom": 109}, {"atoms": "Si2–F4", "group": "F", "length_ang": 1.619, "bond_order": 0.62, "charge": -0.59, "hydrogen_bonds_accepted": 0, "angle_from_the_leaving_atom": 110}]}, {"point": "saddle 1", "what": "Between the two ends of its descents, Si2–F6 forms.", "unstable_mode_per_cm": "158i", "that_mode_mostly_changes": ["Si2–F6"], "free_energy_at_25_C_kJ_per_mol": {"ωB97M-V": 24.1, "PBE0-D3(BJ)": 30.8, "r²SCAN-D4": 21.6, "LC-ωPBE-D3(BJ)": 32.4, "CCSD(T)": 27.8, "ωB97M-V in C-PCM": 25.1}, "energy_without_thermal_terms_by_ωB97M-V_kJ_per_mol": -35.5, "centre": "Si2", "centre's_charge": 1.92, "centre's_neighbours": [{"atoms": "Si2–C5", "group": "CH₃, which leaves", "length_ang": 1.846, "bond_order": 0.8, "charge": -0.94}, {"atoms": "Si2–O1", "group": "OH", "length_ang": 1.634, "bond_order": 0.79, "charge": -0.92, "hydrogen_bonds_accepted": 0, "angle_from_the_leaving_atom": 122}, {"atoms": "Si2–F3", "group": "F", "length_ang": 1.625, "bond_order": 0.61, "charge": -0.59, "hydrogen_bonds_accepted": 0, "angle_from_the_leaving_atom": 117}, {"atoms": "Si2–F4", "group": "F", "length_ang": 1.654, "bond_order": 0.56, "charge": -0.63, "hydrogen_bonds_accepted": 0, "angle_from_the_leaving_atom": 102}, {"atoms": "Si2–F6", "group": "F", "length_ang": 2.291, "bond_order": 0.18, "charge": -0.64, "hydrogen_bonds_accepted": 3, "angle_from_the_leaving_atom": 83}], "other_imaginary_modes_counted_as_real_per_cm": ["7i"]}, {"point": "intermediate 1", "what": "an adduct", "molecules": "SiCH₄OF₃⁻ + 3 H₂O", "free_energy_at_25_C_kJ_per_mol": {"ωB97M-V": 13.0, "PBE0-D3(BJ)": 19.7, "r²SCAN-D4": 12.0, "LC-ωPBE-D3(BJ)": 22.3, "CCSD(T)": 14.7, "ωB97M-V in C-PCM": 9.5}, "energy_without_thermal_terms_by_ωB97M-V_kJ_per_mol": -62.7, "centre": "Si2", "centre's_charge": 1.9, "centre's_neighbours": [{"atoms": "Si2–C5", "group": "CH₃, which leaves", "length_ang": 1.865, "bond_order": 0.78, "charge": -0.93}, {"atoms": "Si2–O1", "group": "OH", "length_ang": 1.689, "bond_order": 0.69, "charge": -0.88, "hydrogen_bonds_accepted": 1, "angle_from_the_leaving_atom": 124}, {"atoms": "Si2–F3", "group": "F", "length_ang": 1.666, "bond_order": 0.57, "charge": -0.59, "hydrogen_bonds_accepted": 1, "angle_from_the_leaving_atom": 118}, {"atoms": "Si2–F4", "group": "F", "length_ang": 1.714, "bond_order": 0.49, "charge": -0.66, "hydrogen_bonds_accepted": 0, "angle_from_the_leaving_atom": 94}, {"atoms": "Si2–F6", "group": "F", "length_ang": 1.764, "bond_order": 0.45, "charge": -0.64, "hydrogen_bonds_accepted": 1, "angle_from_the_leaving_atom": 94}]}, {"point": "saddle 2", "what": "Between the two ends of its descents, Si2–O9 forms, Si2–C5 breaks and H19 moves from O9 to C5.", "unstable_mode_per_cm": "1489i", "that_mode_mostly_changes": ["C5–H19", "O9–H19"], "free_energy_at_25_C_kJ_per_mol": {"ωB97M-V": 151.5, "PBE0-D3(BJ)": 153.3, "r²SCAN-D4": 135.7, "LC-ωPBE-D3(BJ)": 159.3, "CCSD(T)": 161.5, "ωB97M-V in C-PCM": 143.3}, "energy_without_thermal_terms_by_ωB97M-V_kJ_per_mol": 81.4, "centre": "Si2", "centre's_charge": 1.94, "centre's_neighbours": [{"atoms": "Si2–C5", "group": "CH₃, which leaves", "length_ang": 2.202, "bond_order": 0.36, "charge": -0.91}, {"atoms": "Si2–O1", "group": "OH", "length_ang": 1.726, "bond_order": 0.61, "charge": -0.89, "hydrogen_bonds_accepted": 1, "angle_from_the_leaving_atom": 175}, {"atoms": "Si2–F3", "group": "F", "length_ang": 1.694, "bond_order": 0.51, "charge": -0.65, "hydrogen_bonds_accepted": 0, "angle_from_the_leaving_atom": 88}, {"atoms": "Si2–F4", "group": "F", "length_ang": 1.685, "bond_order": 0.53, "charge": -0.64, "hydrogen_bonds_accepted": 0, "angle_from_the_leaving_atom": 88}, {"atoms": "Si2–F6", "group": "F", "length_ang": 1.699, "bond_order": 0.5, "charge": -0.65, "hydrogen_bonds_accepted": 0, "angle_from_the_leaving_atom": 89}, {"atoms": "Si2–O9", "group": "OH₂", "length_ang": 1.861, "bond_order": 0.42, "charge": -0.84, "hydrogen_bonds_accepted": 0, "angle_from_the_leaving_atom": 78}], "other_changing_bonds": [{"atoms": "C5–H19", "length_ang": 1.421, "bond_order": 0.35}, {"atoms": "O9–H19", "length_ang": 1.212, "bond_order": 0.41}]}, {"point": "the products' complex", "molecules": "SiH₂O₂F₃⁻ + CH₄ + 2 H₂O", "free_energy_at_25_C_kJ_per_mol": {"ωB97M-V": -89.8, "PBE0-D3(BJ)": -77.4, "r²SCAN-D4": -93.3, "LC-ωPBE-D3(BJ)": -79.4, "CCSD(T)": -92.4, "ωB97M-V in C-PCM": -98.0}, "energy_without_thermal_terms_by_ωB97M-V_kJ_per_mol": -160.9, "centre": "Si2", "centre's_charge": 2.0, "centre's_neighbours": [{"atoms": "Si2–C5", "group": "CH₄, which leaves", "length_ang": 4.07, "bond_order": 0, "charge": -0.67}, {"atoms": "Si2–O1", "group": "OH", "length_ang": 1.678, "bond_order": 0.68, "charge": -0.89, "hydrogen_bonds_accepted": 1}, {"atoms": "Si2–F3", "group": "F", "length_ang": 1.69, "bond_order": 0.51, "charge": -0.66, "hydrogen_bonds_accepted": 0}, {"atoms": "Si2–F4", "group": "F", "length_ang": 1.716, "bond_order": 0.5, "charge": -0.66, "hydrogen_bonds_accepted": 0}, {"atoms": "Si2–F6", "group": "F", "length_ang": 1.645, "bond_order": 0.59, "charge": -0.61, "hydrogen_bonds_accepted": 0}, {"atoms": "Si2–O7", "group": "OH", "length_ang": 1.676, "bond_order": 0.69, "charge": -0.9, "hydrogen_bonds_accepted": 1}]}], "barrier": {"at_25_C_kJ_per_mol": {"ωB97M-V": 151.5, "PBE0-D3(BJ)": 153.3, "r²SCAN-D4": 135.7, "LC-ωPBE-D3(BJ)": 159.3, "CCSD(T)": 161.5, "ωB97M-V in C-PCM": 143.3}, "range_over_the_methods_kJ_per_mol": 25.8, "that_range_as_percent_of_ωB97M-V's_barrier": 17, "by_ωB97M-V_it_runs": "from the separate reactants to saddle 2", "its_parts_by_ωB97M-V_kJ_per_mol": {"energy_in_a_vacuum": 40.0, "the_continuum": 41.4, "zero_point_energy": 6.0, "thermal_enthalpy": -7.2, "minus_T_times_entropy": 71.3}, "the_same_rise_by_the_structures'_B3LYP-D4_kJ_per_mol": 179.3}, "rates": [{"celsius": 25, "barrier_by_ωB97M-V_kJ_per_mol": 151.5, "log10_of_the_rate_per_second_with_1_mol_per_L_of_etchant": {"ωB97M-V": -13.7, "PBE0-D3(BJ)": -14.1, "r²SCAN-D4": -11.0, "LC-ωPBE-D3(BJ)": -15.1, "CCSD(T)": -15.5, "ωB97M-V in C-PCM": -12.3}, "log10_of_the_dilute_rate_constant_from_the_separate_reactants_by_ωB97M-V_L_per_mol_s": -13.7}, {"celsius": 80, "barrier_by_ωB97M-V_kJ_per_mol": 163.8, "log10_of_the_rate_per_second_with_1_mol_per_L_of_etchant": {"ωB97M-V": -11.4, "PBE0-D3(BJ)": -11.6, "r²SCAN-D4": -9.0, "LC-ωPBE-D3(BJ)": -12.5, "CCSD(T)": -12.8, "ωB97M-V in C-PCM": -10.1}}], "net_reaction": {"about": "That bond's reaction with the neutral reagent, between separate molecules in the continuum with no explicit water, each at 1 mol/L but for water, which is pure. Against eight measured equilibria, ωB97M-V's net reactions are 28 kJ/mol (109%) too favourable for the four in which HF replaces a borate's OH, and 6 (47%) off on average for the rest. Against the NBS tables (Wagman et al., J. Phys. Chem. Ref. Data 11, Suppl. 2, 1982), ωB97M-V in SMD hydrates a lone HF 14 kJ/mol (43%) too weakly, and a water 4 kJ/mol (16%) too strongly, which by itself makes the side with HF too high.", "smiles": "C[Si](O)(F)F + F >> C + O[Si](F)(F)F", "free_energy_at_25_C_kJ_per_mol": {"ωB97M-V": -107.9, "PBE0-D3(BJ)": -101.8, "r²SCAN-D4": -116.0, "LC-ωPBE-D3(BJ)": -101.0, "CCSD(T)": -113.1, "ωB97M-V in C-PCM": -114.1}, "energy_without_thermal_terms_by_ωB97M-V_kJ_per_mol": -106.5}, "other_saddles_or_held_points": {"about": "These are the structures' own B3LYP-D4 energies, with no thermal terms, above the reactants' complex. None is on the paths above.", "list": [{"between": ["intermediate 1", "an adduct"], "is_a_saddle": true, "energy_kJ_per_mol": 48.9, "changing_bonds_ang": ["Si–O 2.44"]}, {"between": ["the products' complex", "an adduct"], "is_a_saddle": true, "energy_kJ_per_mol": 168.2, "changing_bonds_ang": ["Si–C 2.20", "C–H 1.44", "O–H 1.19"]}]}, "starts_in_the_search": 8532, "series": ["Si–CH₃, with OH or F on the centre, in which what changes is the number of F groups on the centre", "Si(OH)F₂–CH₃ with each etchant"], "structures_ang": {"the separate cluster": ["C -0.295 -0.477 1.139", "Si 0.006 0.411 -0.424", "O 0.866 -0.481 -1.469", "F 0.760 1.815 -0.174", "F -1.375 0.869 -1.122", "H -0.881 0.151 1.828", "H 0.661 -0.735 1.622", "H -0.852 -1.408 0.948", "H 1.111 -0.146 -2.347"], "the reactants' complex": ["O -1.065 1.260 0.081", "Si -1.330 0.104 -0.990", "F 0.079 -0.502 -1.532", "F -1.993 -1.193 -0.281", "C -2.351 0.631 -2.412", "F 0.180 0.982 2.172", "O 2.640 0.856 1.310", "O 2.197 -1.630 0.192", "O 0.276 -1.691 2.338", "H 0.927 -1.844 1.622", "H -1.864 1.463 -2.945", "H -3.340 0.972 -2.066", "H -2.495 -0.202 -3.117", "H 2.767 1.565 0.662", "H 2.437 -0.733 0.532", "H 1.578 -1.445 -0.532", "H 1.711 0.976 1.651", "H -0.543 1.137 0.970", "H 0.188 -0.707 2.344"], "saddle 1": ["O -1.714 -1.335 0.186", "Si -1.541 0.207 -0.324", "F -1.405 1.313 0.859", "F -3.142 0.496 -0.624", "C -0.762 0.629 -1.944", "F 0.640 -0.084 0.317", "O 0.710 -2.660 0.561", "O 2.483 1.499 -0.706", "O 0.885 0.400 2.915", "H 0.083 0.868 3.190", "H -0.255 1.604 -1.880", "H -0.012 -0.122 -2.230", "H -1.528 0.688 -2.732", "H 0.886 -2.901 1.483", "H 1.777 0.908 -0.340", "H 2.123 1.809 -1.550", "H 0.922 -1.694 0.500", "H -0.913 -1.875 0.372", "H 0.762 0.249 1.946"], "intermediate 1": ["O -0.755 -0.361 1.105", "Si 0.796 -0.668 0.512", "F 1.125 -0.263 -1.070", "F 0.232 -2.187 -0.048", "C 2.164 -1.420 1.533", "F 1.247 0.987 0.924", "O -1.046 1.130 -2.373", "O -0.218 2.977 -0.370", "O -2.788 -0.306 -0.751", "H -2.103 -0.420 -0.050", "H 1.768 -2.236 2.158", "H 2.676 -0.693 2.179", "H 2.913 -1.870 0.859", "H -1.734 0.622 -1.881", "H -0.573 2.427 -1.102", "H 0.338 2.349 0.132", "H -0.231 0.625 -2.205", "H -0.840 0.509 1.523", "H -2.971 -1.202 -1.072"], "saddle 2": ["O -0.565 1.680 0.608", "Si 0.377 0.900 -0.611", "F -0.961 -0.043 -1.043", "F 0.066 1.985 -1.863", "C 1.581 -0.262 -2.043", "F 1.784 1.753 -0.185", "O -0.992 -2.148 1.402", "O -2.234 0.186 2.085", "O 1.004 -0.490 0.456", "H -0.046 2.288 1.151", "H 2.320 0.487 -2.357", "H 2.140 -1.219 -1.970", "H 0.838 -0.419 -2.836", "H -1.523 -1.371 1.713", "H -0.717 -2.607 2.210", "H -3.122 0.289 1.712", "H -1.648 0.774 1.533", "H 0.315 -1.148 0.725", "H 1.381 -0.636 -0.687"], "the products' complex": ["O 0.953 0.942 0.999", "Si 0.931 1.618 -0.536", "F 2.369 0.804 -0.891", "F -0.506 2.481 -0.173", "C -2.253 -0.491 0.871", "F 1.692 3.054 -0.788", "O 0.196 0.859 -1.837", "O 1.284 -1.802 1.076", "O 0.399 -1.967 -1.611", "H 0.188 1.185 1.542", "H -3.287 -0.838 1.011", "H -2.026 0.298 1.602", "H -2.132 -0.089 -0.145", "H -1.559 -1.331 1.014", "H -0.736 1.099 -1.946", "H 1.219 -0.818 1.105", "H 2.230 -1.992 1.167", "H 0.723 -2.010 -0.685", "H 0.313 -1.004 -1.775"]}, "run_times": ["search by a learned potential (OrbMol-v2) plus a model of solvation, 2 runs (10 to 19 atoms): 170 to 1,391 s each on 16 vCPUs (AMD EPYC, Intel Xeon).", "convergence of saddles, with the descents to their ends, by B3LYP-D4 in C-PCM water, in PySCF, 5 runs (19 atoms): 204 to 1,051 s each on 8 vCPUs (AMD EPYC, Intel Xeon).", "relaxation of the lowest candidates by B3LYP-D4 in C-PCM water, in PySCF, 3 runs (19 atoms): 174 to 268 s each on 8 vCPUs (AMD EPYC, Intel Xeon).", "vibrations by B3LYP-D4 in C-PCM water, in PySCF, 5 runs (19 atoms): 218 to 288 s each on 16 vCPUs (AMD EPYC).", "search by a learned potential (OrbMol-v2) plus a model of solvation, 4 runs (2 to 9 atoms): 11 to 171 s each on 4 vCPUs (AMD EPYC).", "relaxation of the lowest candidates by B3LYP-D4 in C-PCM water, in PySCF, 5 runs (2 to 10 atoms): 12 to 149 s each on 4 vCPUs (AMD EPYC, Intel Xeon).", "vibrations by B3LYP-D4 in C-PCM water, in PySCF, 5 runs (2 to 10 atoms): 7 to 100 s each on 4 vCPUs (AMD EPYC, Intel Xeon).", "def2-TZVPD single points in PySCF, in four functionals in SMD water, and in ωB97M-V also in C-PCM and a vacuum, 10 runs (2 to 19 atoms): 11 to 338 s each on 4 vCPUs (AMD EPYC, Intel Xeon)."]}